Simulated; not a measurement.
{"formula": "Rb2Se2", "space_group": "P-62m", "property": "point defect", "of": {"defect": "O on Se's site", "site": ["Se", "2e", 0, 0, 0.3045]}, "method": {"name": "HSE06 supercell at one k-point, with the atoms held where r²SCAN+rVV10 left them after a search in PBEsol, and corrected for its size", "program": "VASP 6.6.1, with our DFT code for the band gap and the permittivities, and pydefect 0.10.1 for the correction", "known_error": "This sort of defect wasn't checked systematically, but donors' levels deeper than 0.1 eV were 0.3 eV from measured ones on average, and anion vacancies' 0.5 eV; it binds localised holes less deeply than our study in r²SCAN, by up to 2 eV in the widest gaps."}, "notes": ["Charges from +2 to −2 were calculated, in a supercell of 48 atoms whose images lie 11.1 Å apart. There, at one mean-value k-point, away from Γ, VASP relaxed 20 defect structures with PBEsol, and then, with r²SCAN+rVV10, the best at each charge that the defect held. A relaxation stops, often at its first step in the second functional, once it is predicted to gain under 4 meV more in the first or 8 meV in the second, and that gain is counted. One that runs out of steps may have up to 50 meV left. The size correction (after Kumagai and Oba) uses a static permittivity of 4.7 to 6.8 by axis. Of two sites it is on the one that is lowest at a charge of 0, by 0.08 eV in PBEsol. Its other charges were started only there, and on another site its levels may differ.", "An electron that might trap itself beside it wasn't sought.", "The remaining notes are on the crystal's structure and ground state.", "A real form can lie above another if it is made at high pressure or temperature. DFT can also misrank two forms, as r²SCAN puts rutile above anatase, and hcp Co above bcc.", "The gap in r²SCAN+rVV10 is typically 20 to 30% too narrow, by our tests."], "caution": "Some of these results are doubtful; see the notes after them.", "structure": {"cell": {"a": 9.272, "c": 6.145}, "sites": [["Rb", "3f", 0.3134, 0, 0], ["Rb", "3g", 0.6479, 0, 0.5], ["Se", "2e", 0, 0, 0.3045], ["Se", "4h", "1/3", "2/3", 0.1969]], "relaxed_in": "r²SCAN+rVV10", "starting_structure": "a calculated one from the Materials Project"}, "values": {"stable_charges": null, "transition_levels": null}, "ground_state": {"method": "r²SCAN+rVV10", "program": "our DFT code", "energy_above_hull_meV_per_atom": 14, "magnetic_order": "none"}, "notes_on_the_results": {"notes": ["VASP then ran HSE06 on four of the defect's structures and on the perfect cell, with the atoms held. Those are the states that were stable in r²SCAN or might become so, and the hybrid hasn't tested any other charge. The valence-band top is the perfect cell's highest level, moved by r²SCAN's step from its k-point to the true top, and the gap of 1.9 eV is HSE06's by our DFT code.", "Its levels in HSE06 aren't settled, since the study in r²SCAN, with self-interaction taken out, traps a hole on it, and the hybrid binds it less than that study does, and by under 0.6 eV if at all, on a structure from that study.", "Counting from the valence-band top, the study from r²SCAN+rVV10's energies, in the same gap, has (+1/0) at 0.60 eV; (0/−2) at 1.83 eV. That study's energy at a charge of +1 isn't plain r²SCAN's, whose self-interaction tends to spread a carrier. The trapped hole's energy is taken from its orbital, as calculated in the same structure without that carrier.", "These further numbers aren't settled. By HSE06's own states, at +1, 0, −1 and −2, (+1/0) lies 0.08 eV inside the valence band, and the charge is 0 throughout the gap.", "The remaining notes are on the crystal's structure and ground state.", "The crystal lies 14 meV per atom above another structure of this formula, one built by analogy with a form of RbTe, in space group Pbam."]}, "run_times": {"this_property": ["Our DFT code, r²SCAN single point, 2 runs (12 atoms): 17 s (36 k-points) and 27 s (96 k-points) on 4 vCPUs (AMD EPYC).", "Our DFT code, r²SCAN single point with band energies (12 atoms, 36 k-points, bands at 44 k-points): 20 s on 16 vCPUs (AMD EPYC).", "Our DFT code, r²SCAN single point with band energies, 2 runs (12 atoms, 36 k-points): 22 s (bands at 6 k-points) and 25 s (bands at 12 k-points) on 4 vCPUs (AMD EPYC).", "Our DFT code, HSE06 single point with band energies (12 atoms, 45 k-points, bands at 1 k-point): 81 s on 16 vCPUs (AMD EPYC).", "Our DFT code, r²SCAN single point with band energies (12 atoms, 80 k-points, bands at 4 k-points): 17 s on 4 vCPUs (AMD EPYC).", "Our DFT code, r²SCAN DFPT Γ-point phonons, permittivity and Born charges with their ground state (12 atoms, 45 k-points, further k-points of its own for the field's response): 79 s on 16 vCPUs (AMD EPYC).", "pydefect, finite-size charge corrections, 48 runs: 2 to 7 s each on 4 vCPUs (AMD EPYC), summing to 2.2 min.", "Its runs, timed or not, include those on the perfect crystal, and the semilocal search for the defect's structures."]}}